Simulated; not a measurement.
{"formula": "Ca3PuTe4", "space_group": "P4/mmm", "property": "Bader charges", "method": {"name": "r²SCAN+rVV10, with Bader's analysis of the density", "program": "our DFT code", "known_error": "In our tests on over 100 crystals, our DFT code's and VASP's mean charges of an element differed by 0.01 e in the median, and by about 0.3 e at most, in perchlorates, where our DFT code's match a calculation with all the electrons."}, "notes": ["Sites are numbered by element in the order of the structure's list, and are given only where an element's atoms differ by 0.05 e or more.", "A Bader charge is not an oxidation state: in a salt it's usually smaller, and in an alloy it also counts how the atoms share the space.", "Our own script averages the atoms' charges, and gives any maximum of the density on a bond between two like atoms of a non-metal or metalloid to those atoms.", "Electrons between the atoms, as in an electride, count as an atom's unless the density has a maximum there.", "The values leave out spin–orbit coupling.", "The remaining notes are on the crystal's structure and ground state.", "A partly filled 5f shell has several states in r²SCAN, and a calculation can end in one that is up to 0.1 eV per atom above the lowest, with another gap and another ranking of the magnetic orders. In our tests, r²SCAN's volumes for metals with moments on plutonium ran from 6% too small to 10% too large.", "The ground state's moments on plutonium are the spins alone, without the orbital moments that spin–orbit coupling brings. The real moments on plutonium, and their order, may be quite different, and in many such metals they vanish.", "DFT can miss strong correlation in the 5f bands of plutonium, so the real states at the Fermi level may be quite different.", "r²SCAN+rVV10 can give a metal moments that are too large, or that the real one lacks, and can choose the wrong order."], "caution": "The crystal's structure or ground state is in some doubt; see the notes after the results.", "values": {"mean_charges_e": {"Ca": 1.47, "Pu": 1.37, "Te": -1.44}, "charges_of_unlike_sites_e": {"Te1": -1.48, "Te2": -1.37, "Te3": -1.46}, "mean_basin_volumes_Å3": {"Ca": 14.7, "Pu": 24.5, "Te": 46.7}}, "structure": {"cell": {"a": 4.478, "c": 12.74}, "sites": [["Ca", "1a", 0, 0, 0], ["Ca", "2h", 0.5, 0.5, 0.2492], ["Pu", "1b", 0, 0, 0.5], ["Te", "1c", 0.5, 0.5, 0], ["Te", "1d", 0.5, 0.5, 0.5], ["Te", "2g", 0, 0, 0.2482]], "relaxed_in": "r²SCAN+rVV10", "starting_structure": "a calculated one from the Alexandria database"}, "ground_state": {"method": "r²SCAN+rVV10", "program": "our DFT code", "energy_above_hull_meV_per_atom": 14, "magnetic_order": "antiferromagnetic", "kind_of_order_is_decided_in_this_method": false}, "notes_on_the_results": {"notes": ["The remaining notes are on the crystal's structure and ground state.", "The magnetic order is undecided, since the lowest states are too close to rank with confidence.", "Spin–orbit coupling takes the ground state's density of states at the Fermi level from 0.20 to 0.85 per eV per atom. So large a change may come from a sharp peak, and is then unreliable."]}, "run_times": {"this_property": ["Our DFT code, r²SCAN+rVV10 single point with Bader charges (16 atoms, 196 k-points, spin-polarised): 67 s on 16 vCPUs (Intel Xeon)."]}}